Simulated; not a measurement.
{"formula": "AgInSeS", "space_group": "Cc", "property": "surface energy and band edges", "of": {"face": "(1 1 0)", "terminations": ["Ag, with Se at 0.73 Å beneath it as cut", "Se, with In at 0.72 Å beneath it as cut"]}, "method": {"name": "r²SCAN+rVV10 on a slab, with HSE06 for the band edges that are marked so", "program": "dft", "known_error": "In our tests on ten faces, ionisation energies were on average 0.4 eV off in HSE06 and 0.8 in r²SCAN, and up to 1.1 and 1.7 too low (MgO), and seven faces' affinities 0.3 and 0.4 eV off on average, and up to 0.9 and 1.2; the surface energy is untested."}, "notes": ["The cut breaks 5.2 Ag–Se (2.64 to 2.70 Å), 2.6 Ag–S (2.50 Å) and 2.6 In–Se (2.59 Å) bonds per nm², for the two new faces together.", "The slab's two sides differ, so its energy and stress are their means, and any pair of numbers is in the order of the terminations.", "The slab is bare and stoichiometric. A learned potential (PET-OMat) chose its cut and starting positions, from which r²SCAN+rVV10 relaxed it, with its middle held. A reconstruction may have been missed.", "The remaining notes are on the crystal's structure and ground state.", "r²SCAN+rVV10 puts Cu's and Ag's filled d levels too high, so such a compound's gap is typically 0.6 to 1.1 eV too narrow, and can close."], "caution": "Some of these results are doubtful; see the notes after them.", "values": {"mean_surface_energy_J_per_m2": 0.49, "ionisation_energy_eV": [5.72, 5.72], "electron_affinity_eV": [5.11, 5.1], "ionisation_energy_hse06_eV": [6.1, 6.09], "electron_affinity_hse06_eV": [4.88, 4.87], "mean_tensile_surface_stress_averaged_over_directions_N_per_m": 0.2, "outer_atoms_move_out_from_slab_middle_A": [{"Ag": -1.11}, {"Se": -0.08}]}, "structure": {"cell": {"a": 8.453, "b": 8.481, "c": 7.111, "beta": 126.01}, "sites": [["Ag", "4a", 0, 0.1519, 0], ["In", "4a", 0.0113, 0.3753, 0.504], ["Se", "4a", 0.1328, 0.1187, 0.746], ["S", "4a", 0.1329, 0.3884, 0.2602]], "relaxed_in": "r²SCAN+rVV10", "starting_structure": "a calculated one from the Open Quantum Materials Database", "slab": {"atoms": 32, "thickness_A": 21.3, "surface_cell": {"a": 5.99, "b": 7.11, "gamma": 114.5}}}, "ground_state": {"method": "r²SCAN+rVV10", "program": "dft", "energy_above_hull_meV_per_atom": 5, "magnetic_order": "none"}, "notes_on_the_results": {"notes": ["Relaxing moves Ag atoms by up to 1.3 Å, so the values are of a face that has rearranged, and may no longer end as it was cut.", "Another cut of this face gives 0.52 J/m², as the mean of its two sides."]}, "run_times": {"this_property": ["The learned potential PET-OMat, first guess at the structure, which DFT may not use (8 atoms): 12 s on 4 vCPUs (AMD EPYC).", "The learned potential PET-OMat, screening and relaxations of candidate slabs, 3 runs (at most 128 atoms): from 37 s (1 face) to 4.9 min (13 faces) on 16 vCPUs (AMD EPYC), summing to 6.3 min.", "r²SCAN+rVV10 single point, 20 runs (cell with vacuum): from 15 s (24 atoms, 9 k-points) to 41 s (40 atoms, 16 k-points) on 16 vCPUs, summing to 9.3 min.", "r²SCAN+rVV10 single point, 5 runs: from 18 s (8 atoms, 128 k-points) to 58 s (24 atoms, 9 k-points, cell with vacuum) on 4 vCPUs (AMD EPYC), summing to 3.2 min.", "r²SCAN+rVV10 relaxation in a fixed cell, 12 runs (16 k-points, cell with vacuum): from 33 s (24 atoms, 5 steps) to 80 s (40 atoms, 6 steps) on 16 vCPUs, summing to 9.6 min.", "r²SCAN+rVV10 single point with band energies, 6 runs (cell with vacuum): from 60 s (32 atoms, 20 k-points, bands at 29 k-points) to 94 s (40 atoms, 16 k-points, bands at 20 k-points) on 16 vCPUs, summing to 7.2 min.", "r²SCAN+rVV10 single point with band energies, 2 runs (8 atoms, bands at 1 k-point): 15 s (75 k-points) and 18 s (100 k-points) on 4 vCPUs (AMD EPYC).", "HSE06 single point with band energies (8 atoms, 75 k-points, bands at 1 k-point): 36 s on 16 vCPUs (AMD EPYC).", "HSE06 single point, 6 runs (24 atoms, 9 k-points, cell with vacuum): 6.3 to 8.0 min each on 16 vCPUs (AMD EPYC), summing to 43 min.", "Together these used 21 vCPU-hours.", "These runs were for 6 cuts of its faces together."]}}